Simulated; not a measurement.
{"formula": "Rb2TlNpBr6", "space_group": "P2_1/c", "property": "Bader charges", "method": {"name": "r²SCAN+U (U = 1 eV on Np), with Bader's analysis of the density", "program": "our DFT code", "known_error": "In our tests on over 100 crystals, our DFT code's and VASP's mean charges of an element differed by 0.01 e in the median, and by about 0.3 e at most, in perchlorates, where our DFT code's match a calculation with all the electrons."}, "notes": ["A Bader charge is not an oxidation state: in a salt it's usually smaller, and in an alloy it also counts how the atoms share the space.", "Our own script averages the atoms' charges, and gives any maximum of the density on a bond between two like atoms of a non-metal or metalloid to those atoms.", "The values leave out spin–orbit coupling.", "The remaining notes are on the crystal's structure and ground state.", "The ground state's moments on neptunium are the spins alone, without the orbital moments that spin–orbit coupling brings. The real moments on neptunium, and their order, may be quite different, or they may vanish.", "With spin–orbit coupling a gap in r²SCAN+U is usually too narrow, so it needn't be nearer the real one than the gap without.", "r²SCAN+U can choose the wrong magnetic order, or give one to a crystal that really has none."], "caution": "The crystal's structure or ground state is in some doubt; see the notes after the results.", "values": {"mean_charges_e": {"Rb": 0.87, "Tl": 0.7, "Np": 1.99, "Br": -0.74}, "mean_basin_volumes_Å3": {"Rb": 30.6, "Tl": 33.4, "Np": 22.1, "Br": 45.0}}, "structure": {"cell": {"a": 7.926, "b": 8.705, "c": 13.756, "beta": 123.15}, "sites": [["Rb", "4e", 0.212, 0.0857, 0.7477], ["Tl", "2a", 0, 0, 0], ["Np", "2d", 0.5, 0, 0.5], ["Br", "4e", 0.1456, 0.1763, 0.4437], ["Br", "4e", 0.2696, 0.7146, 0.4344], ["Br", "4e", 0.3917, 0.0497, 0.264]], "relaxed_in": "r²SCAN+U (U = 1 eV on Np)", "starting_structure": "a calculated one from the Alexandria database"}, "ground_state": {"method": "r²SCAN+U", "program": "our DFT code", "energy_above_hull_meV_per_atom": 22, "magnetic_order": "ferromagnetic", "kind_of_order_is_decided_in_this_method": false}, "notes_on_the_results": {"notes": ["The basins leave out 3% of the cell, where the density is under 0.001 electrons per bohr³.", "The remaining notes are on the crystal's structure and ground state.", "The magnetic order is undecided, since the lowest states are too close to rank with confidence. The spins lie 7.9 Å or more apart and hardly couple, so they would be paramagnetic at all but the lowest temperatures."]}, "run_times": {"this_property": ["Our DFT code, r²SCAN+U single point with Bader charges (20 atoms, 60 k-points, spin-polarised): 2.4 min on 16 vCPUs (Intel Xeon)."]}}